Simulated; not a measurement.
{"formula": "Ba2Np2O7", "space_group": "Imma", "property": "Bader charges", "method": {"name": "r²SCAN+U (U = 1 eV on Np), with Bader's analysis of the density", "program": "our DFT code", "known_error": "In our tests on over 100 crystals, our DFT code's and VASP's mean charges of an element differed by 0.01 e in the median, and by about 0.3 e at most, in perchlorates, where our DFT code's match a calculation with all the electrons."}, "notes": ["A Bader charge is not an oxidation state: in a salt it's usually smaller, and in an alloy it also counts how the atoms share the space.", "Our own script averages the atoms' charges, and gives any maximum of the density on a bond between two like atoms of a non-metal or metalloid to those atoms.", "The values leave out spin–orbit coupling.", "The remaining notes are on the crystal's structure and ground state.", "The ground state's moments on neptunium are the spins alone, without the orbital moments that spin–orbit coupling brings. The real moments on neptunium, and their order, may be quite different, or they may vanish.", "With spin–orbit coupling a gap in r²SCAN+U is usually too narrow, so it needn't be nearer the real one than the gap without.", "r²SCAN+U can choose the wrong magnetic order, or give one to a crystal that really has none."], "structure": {"cell": {"a": 8.194, "b": 11.28, "c": 8.144}, "sites": [["Ba", "4a", 0, 0, 0], ["Ba", "4c", 0.25, 0.25, 0.25], ["Np", "4b", 0, 0, 0.5], ["Np", "4d", 0.25, 0.25, 0.75], ["O", "4e", 0, 0.25, 0.8416], ["O", "8h", 0, 0.0923, 0.2882], ["O", "16j", 0.2072, 0.1205, 0.5639]], "relaxed_in": "r²SCAN+U (U = 1 eV on Np)", "starting_structure": "a guess, made by putting other elements into another crystal's structure, and relaxing or resizing it with learned potentials"}, "values": {"mean_charges_e": {"Ba": 1.61, "Np": 2.7, "O": -1.23}, "mean_basin_volumes_Å3": {"Ba": 24.5, "Np": 15.5, "O": 15.5}}, "ground_state": {"method": "r²SCAN+U", "program": "our DFT code", "energy_above_hull_meV_per_atom": 15, "magnetic_order": "ferromagnetic"}, "notes_on_the_results": {"notes": ["The remaining notes are on the crystal's structure and ground state.", "The gap depends on the magnetic order: on the k-points of the final runs in r²SCAN+U, an order with opposed spins at +2.1 meV per Np has a gap about 0.3 eV wider than the given order's."]}, "run_times": {"this_property": ["Our DFT code, r²SCAN+U single point with Bader charges (22 atoms, 128 k-points, spin-polarised): 86 s on 16 vCPUs (Intel Xeon)."]}}